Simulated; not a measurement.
{"material": "amorphous Si₇₇B₂₃ oxynitride with 23% N", "family": "silicate glasses and oxynitrides", "design": {"base": "Si", "second": "B", "second_percent": 23, "third": null, "third_percent": 0, "fourth": null, "fourth_percent": 0, "nitrogen": 23}, "nominal_atomic_percent": {"B": 8.55, "N": 14.45, "O": 48.38, "Si": 28.62}, "method": "One cell of this glass, which learned potentials quenched from the melt and DFT then relaxed. One cell's values scatter about the glass's. Springs kept the hot anions from pairing. So fast a quench leaves more disorder than a real glass has, and the composition may really crystallise or unmix. VASP then calculated the cells in r²SCAN+rVV10 at one k-point, without spin. A cell counts as relaxed if no force is over 0.15 eV/Å. A learned potential proposes how the ions follow a strain or a field, and directions in which it slides are pinned. That can leave one cell's modulus a fifth too high. The moduli are Voigt's averages, an upper bound. Neighbours are counted within 1.32 times the cation's usual distance to its three nearest anions, and their means are over the cations. The mean bond length averages each kind of bond's median. The formation energy is from the elements' crystals and molecules, whose runs had their own cutoff and k-meshes, with no correction. The electrons' responses are plain r²SCAN's. The spectrum is of independent electrons on a finer mesh, with the empty bands raised by HSE06's shift. Tauc's line is fitted where α is 30,000 to 200,000 per cm, and no gap is given where it ends well below the cells' lowest transitions. The index is at 633 nm, from ε∞ in a finite field, with that spectrum's dispersion.", "check_against_measurements": {"summary": "Against measurements on dense films and bulk glasses of oxides and oxynitrides, this method's mean error, and its root-mean-square error in a change, were: density 1% low and 5% (45 cases); Young's modulus 18% low and 21% (29 cases); index 1% high and 3% (34 cases); dielectric constant κ 3% low and 37% (76 cases); Tauc gap 13% low and 23% (31 cases, and 1 with no value). Over amorphous materials of all sorts, they were 1% high and 2% for 50 bond lengths, and 1% high and 13% for 53 coordination numbers. No formation energy or thermal conductivity was compared.", "properties": {"density": {"bar": "met", "least_change_taken_as_resolved": "12%"}, "Young's modulus": {"bar": "missed, with an error in a change of 21% (23% among films), against a bar of 11% and 64% for predicting no change", "least_change_taken_as_resolved": "26%"}, "refractive index": {"bar": "missed, with an error in a change of 4.1% among films, against a bar of 3.5% and 19% for predicting no change", "least_change_taken_as_resolved": "7%"}, "dielectric constant κ": {"bar": "missed, with an error in a change of 37% (45% among films), against a bar of 15% and 90% for predicting no change", "least_change_taken_as_resolved": "57%"}, "Tauc gap": {"bar": "missed, with an error in a change of 23%, against a bar of 9% and 39% for predicting no change", "least_change_taken_as_resolved": "26%"}, "mean bond length": {"bar": "missed, with an error in a change of 2.7% among films, against a bar of 2% and 22% for predicting no change", "least_change_taken_as_resolved": "4%"}, "mean coordination number": {"bar": "missed, with an error in a change of 13% (15% among films), against a bar of 10% and 69% for predicting no change", "least_change_taken_as_resolved": "17%"}}}, "caution": "Some of these results are doubtful; see the notes after them.", "atoms_in_the_cell": {"B": 9, "N": 15, "O": 49, "Si": 29}, "density_g_per_cm3": 2.31, "youngs_modulus_gpa": 80.23, "mean_coordination": 3.711, "mean_bond_length_angstrom": 1.605, "formation_energy_ev_per_atom": -2.351, "bulk_modulus_gpa": 48.536, "shear_modulus_gpa": 32.76, "failures": [], "structure_from_the_learned_potential": {"cubic_cell_side_angstrom": 11.147, "positions_angstrom": {"B": [[3.351, 0.126, 0.995], [4.339, 3.789, 2.359], [9.371, 3.102, 6.093], [11.023, 9.561, 5.105], [5.291, 5.57, 7.72], [9.419, 6.738, 0.834], [4.428, 9.831, 2.951], [10.642, 3.076, 4.008], [6.894, 2.951, 4.486]], "N": [[4.305, 1.08, 8.442], [3.269, 3.634, 3.027], [3.554, 10.371, 6.181], [6.639, 3.862, 5.524], [2.761, 0.792, 11.057], [9.104, 7.569, 2.134], [0.787, 2.358, 9.807], [3.878, 10.676, 1.976], [4.227, 5.102, 6.921], [7.178, 2.25, 3.454], [6.147, 6.624, 1.781], [6.352, 9.24, 6.466], [5.032, 6.162, 4.439], [8.821, 3.837, 7.223], [5.584, 0.709, 6.282]], "O": [[6.783, 2.325, 8.041], [0.881, 5.056, 2.465], [6.767, 10.904, 8.656], [8.859, 5.421, 1.164], [3.334, 2.309, 6.09], [2.493, 4.91, 5.356], [10.651, 10.864, 5.354], [5.389, 6.961, 7.898], [8.646, 7.277, 10.785], [10.133, 8.641, 4.6], [10.671, 11.119, 9.351], [8.165, 2.908, 0.962], [2.152, 3.603, 7.847], [3.546, 9.826, 9.57], [7.693, 5.571, 3.717], [1.171, 9.208, 5.321], [9.808, 9.859, 0.177], [0.586, 7.622, 2.77], [1.115, 9.187, 10.257], [9.808, 2.734, 3.009], [10.222, 3.639, 5.208], [10.628, 9.956, 2.558], [2.047, 4.791, 10.203], [4.229, 8.445, 2.886], [1.909, 0.4, 8.421], [10.86, 1.416, 7.326], [5.395, 4.022, 1.659], [8.832, 10.597, 7.116], [4.398, 5.671, 10.976], [7.689, 8.322, 8.247], [1.924, 8.769, 7.756], [5.206, 10.275, 4.015], [7.199, 6.523, 6.109], [0.833, 2.902, 3.86], [9.077, 4.069, 9.937], [2.845, 7.244, 9.621], [6.825, 7.977, 3.646], [8.83, 0.61, 1.872], [10.823, 6.629, 0.532], [6.809, 4.84, 10.868], [3.202, 7.612, 5.775], [1.494, 2.906, 1.222], [0.174, 0.719, 0.848], [11.137, 4.67, 8.508], [9.079, 6.226, 8.365], [8.909, 1.789, 5.865], [10.073, 8.616, 8.998], [2.263, 6.642, 0.958], [6.367, 4.821, 8.087]], "Si": [[1.245, 3.893, 9.143], [3.87, 0.895, 6.713], [2.87, 6.082, 10.732], [1.262, 1.723, 0.207], [3.199, 0.269, 9.44], [10.735, 9.665, 10.029], [5.693, 5.378, 0.734], [8.925, 7.532, 9.259], [9.538, 4.679, 8.517], [3.686, 6.066, 5.55], [1.653, 3.64, 2.669], [6.618, 5.531, 4.923], [6.569, 7.651, 7.053], [5.238, 10.308, 5.623], [7.667, 6.885, 2.684], [10.113, 10.919, 1.386], [2.359, 8.731, 9.308], [8.268, 4.296, 0.169], [7.479, 9.916, 7.602], [9.802, 0.557, 6.409], [3.036, 3.872, 6.54], [8.439, 2.126, 2.359], [0.465, 1.084, 8.703], [0.82, 6.461, 1.675], [7.119, 3.671, 7.221], [5.373, 7.349, 3.169], [10.324, 8.406, 2.981], [2.466, 9.01, 6.25], [5.937, 0.979, 7.95]]}}, "structure_relaxed_by_dft": {"cubic_cell_side_angstrom": 11.106, "positions_angstrom": {"B": [[3.315, 0.136, 0.976], [4.311, 3.695, 2.324], [9.345, 3.131, 6.074], [10.958, 9.564, 5.075], [5.238, 5.538, 7.71], [9.437, 6.682, 0.852], [4.41, 9.789, 2.917], [10.608, 3.056, 4.006], [6.818, 2.91, 4.481]], "N": [[4.279, 1.114, 8.4], [3.307, 3.491, 3.085], [3.551, 10.34, 6.155], [6.594, 3.823, 5.526], [2.724, 0.814, 10.998], [9.119, 7.509, 2.14], [0.759, 2.383, 9.767], [3.856, 10.649, 1.958], [4.181, 5.095, 6.886], [7.065, 2.244, 3.413], [6.152, 6.553, 1.765], [6.324, 9.193, 6.449], [5.009, 6.135, 4.412], [8.787, 3.849, 7.2], [5.587, 0.7, 6.27]], "O": [[6.804, 2.295, 8.056], [0.948, 5.018, 2.557], [6.711, 10.844, 8.664], [8.838, 5.374, 1.181], [3.329, 2.301, 6.016], [2.458, 4.906, 5.303], [10.535, 10.857, 5.289], [5.348, 6.931, 7.906], [8.665, 7.238, 10.766], [10.095, 8.604, 4.59], [10.602, 0.007, 9.317], [8.149, 2.857, 0.95], [2.122, 3.547, 7.774], [3.52, 9.812, 9.509], [7.69, 5.525, 3.727], [1.156, 9.262, 5.298], [9.745, 9.853, 0.196], [0.637, 7.583, 2.773], [1.094, 9.194, 10.234], [9.723, 2.769, 3.033], [10.238, 3.641, 5.213], [10.654, 9.907, 2.545], [2.095, 4.762, 10.132], [4.231, 8.4, 2.833], [1.879, 0.424, 8.366], [10.787, 1.436, 7.28], [5.292, 3.975, 1.536], [8.765, 10.59, 7.097], [4.442, 5.707, 10.835], [7.642, 8.294, 8.25], [1.879, 8.757, 7.716], [5.182, 10.213, 3.994], [7.147, 6.478, 6.11], [0.827, 2.792, 3.83], [9.102, 4.054, 9.905], [2.783, 7.238, 9.586], [6.825, 7.935, 3.61], [8.796, 0.588, 1.957], [10.844, 6.531, 0.558], [6.82, 4.794, 10.803], [3.18, 7.61, 5.731], [1.514, 2.938, 1.213], [0.15, 0.766, 0.868], [0.016, 4.71, 8.451], [9.032, 6.222, 8.331], [8.84, 1.831, 5.813], [10.024, 8.616, 8.959], [2.325, 6.542, 0.988], [6.301, 4.772, 8.082]], "Si": [[1.251, 3.892, 9.082], [3.862, 0.901, 6.669], [2.889, 6.063, 10.671], [1.244, 1.754, 0.207], [3.172, 0.299, 9.387], [10.671, 9.666, 10.002], [5.687, 5.347, 0.679], [8.893, 7.518, 9.236], [9.521, 4.687, 8.479], [3.652, 6.063, 5.512], [1.695, 3.578, 2.707], [6.585, 5.49, 4.911], [6.523, 7.614, 7.051], [5.23, 10.268, 5.595], [7.673, 6.82, 2.67], [10.081, 10.89, 1.417], [2.322, 8.728, 9.265], [8.27, 4.25, 0.168], [7.429, 9.882, 7.591], [9.716, 0.591, 6.365], [3.013, 3.855, 6.478], [8.379, 2.118, 2.382], [0.437, 1.113, 8.659], [0.879, 6.391, 1.713], [7.089, 3.645, 7.22], [5.372, 7.309, 3.134], [10.328, 8.36, 2.983], [2.443, 9.008, 6.217], [5.916, 0.978, 7.943]]}}, "notes_on_the_results": {"known_limit": "Over the 6 cells of amorphous Si₇₇B₂₃ oxynitride with 23% N, 9 of the 51 B atoms have only two neighbours. The learned potential's fast quench often leaves such atoms, so boron's coordination here, and the properties that depend on it, needn't be a real glass's."}, "run_times": ["melt and quench on the learned potential PET-MAD-S 1.6 (with VASP's single points, to correct its pressure), 6 runs (97 to 102 atoms): 4,523 to 4,774 s each on 4 vCPUs (AMD EPYC).", "r²SCAN+rVV10 relaxation in VASP, 6 runs (97 to 102 atoms): 222 to 497 s each on 16 vCPUs (AMD EPYC, Intel Xeon).", "r²SCAN response to a field in VASP, 4 runs (97 to 102 atoms): 693 to 1,506 s each on 16 vCPUs (AMD EPYC, Intel Xeon).", "r²SCAN response to a field in VASP (again, by damped steps, as the Born charges had missed their sum rule), 2 runs (97 atoms): 1,088 to 1,661 s each on 16 vCPUs (AMD EPYC).", "r²SCAN+rVV10 force constants in VASP, 4 runs (97 to 102 atoms): 380 to 888 s each on 16 vCPUs (AMD EPYC, Intel Xeon).", "r²SCAN+rVV10 elastic constants in VASP, 6 runs (97 to 102 atoms): 643 to 1,521 s each on 16 vCPUs (AMD EPYC).", "HSE06 levels in VASP, 4 runs (97 to 102 atoms): 83 to 220 s each on 16 vCPUs (AMD EPYC, Intel Xeon).", "r²SCAN optical spectrum in VASP, 4 runs (97 to 102 atoms): 350 to 550 s each on 16 vCPUs (AMD EPYC, Intel Xeon)."]}